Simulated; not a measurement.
{"formula": "AgAuS4", "space_group": "P2/c", "property": "electronic permittivity and Born charges", "method": {"name": "HSE06 perturbation theory, with the ions held, on the structure from r²SCAN", "program": "dft", "known_error": "In our tests of HSE06 on 19 crystals without moments, the electronic permittivity was typically 2% from the measured one, and at worst 35% too low."}, "notes": ["The indices and the reflectance, at normal incidence, hold well below the gap and above the vibrations, and the polarisability is by Clausius and Mossotti's relation. A single permittivity is a mean over directions, and the single index and the reflectance follow from the mean electronic permittivity. The principal indices are listed lowest first, and the birefringence is their spread.", "Tensors have x along a and y in the plane of a and b, and a Born tensor is that of the atom at its site's listed position, with a row for each direction of the field. An element's sites are numbered in the structure's order.", "The structure's stability wasn't tested in HSE06.", "The values leave out spin–orbit coupling.", "The remaining notes are on the crystal's structure and ground state.", "r²SCAN puts Cu's and Ag's filled d levels too high, so such a compound's gap is typically 0.6 to 1.1 eV too narrow, and can close."], "caution": "Some of these results are doubtful; see the notes after them.", "structure": {"cell": {"a": 8.051, "b": 4.242, "c": 8.661, "beta": 121.95}, "sites": [["Ag", "2e", 0, 0.0151, 0.25], ["Au", "2b", 0.5, 0.5, 0], ["S", "4g", 0.2184, 0.4264, 0.2014], ["S", "4g", 0.2973, 0.1612, 0.0512]], "relaxed_in": "r²SCAN", "starting_structure": "a calculated one from the Open Quantum Materials Database"}, "values": {"electronic_permittivity": 9.6, "refractive_index": 3.1, "principal_refractive_indices": [2.525, 3.093, 3.584], "birefringence": 1.059, "reflectance_below_the_gap": 0.262, "electronic_polarisability_Å3_per_formula_unit": 22.2, "electronic_permittivity_tensor": [[10.5, 0, -1.5], [0, 6.37, 0], [-1.5, 0, 11.9]], "born_charges_e": [{"site": "Ag", "mean": 1.37, "tensor": [[1.85, 0, 0.03], [0, 1.19, 0], [0.16, 0, 1.06]]}, {"site": "Au", "mean": 0.66, "tensor": [[0.45, 0.28, 0.24], [-0.13, 0.45, -0.1], [0.67, -0.19, 1.07]]}, {"site": "S1", "mean": -0.49, "tensor": [[-0.53, -0.3, 0.32], [-0.99, -0.25, 0.16], [-0.99, 0.49, -0.7]]}, {"site": "S2", "mean": -0.52, "tensor": [[-0.63, -0.96, -0.46], [0.12, -0.57, -0.31], [0.58, -0.14, -0.37]]}]}, "ground_state": {"method": "r²SCAN", "program": "dft", "energy_above_hull_meV_per_atom": 14, "magnetic_order": "none"}, "notes_on_the_results": {"notes": ["Those differ slightly, which adds to the error of any difference between the runs, and can by itself fail a check.", "The field's first k-mesh was too coarse, so HSE06's response is from a finer one.", "Where the gap without exact exchange is narrow or closed, as it is here, HSE06's electronic permittivity can be far off."]}, "run_times": {"this_property": ["HSE06 single point (12 atoms, 32 k-points): 10 s on 16 vCPUs (AMD EPYC).", "HSE06 DFPT permittivity and Born charges with their ground state (12 atoms, 32 k-points): 16 min on 32 vCPUs (Intel Xeon).", "r²SCAN DFPT permittivity and Born charges with their ground state (12 atoms, 32 k-points): 74 s on 16 vCPUs (Intel Xeon).", "r²SCAN DFPT permittivity and Born charges with their ground state (12 atoms, 96 k-points, further k-points of its own for the field's response): 92 s on 16 vCPUs (AMD EPYC).", "HSE06 DFPT permittivity and Born charges with their ground state (12 atoms, 128 k-points, further k-points of its own for the field's response): 5.7 min on 32 vCPUs (Intel Xeon).", "Together these used 12 vCPU-hours."]}}